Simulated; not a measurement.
{"material": "amorphous SiO₂/largely crystalline HfO₂ with an oxide layer of 75% Gd and 25% Lu", "family": "dipole layers between amorphous silica and largely crystalline hafnia", "design": {"dopant": "Gd", "codopant": "Lu", "share": 25}, "added_cations_1e14_per_cm2": {"Gd": 5.44, "Lu": 1.81}, "method": "Learned potentials made this structure. NEP89 quenched the two films, and PET-MAD relaxed them, and then, with every mass set to 25 u, melted the middle of the stack at 5000 K, held it at 3200 K for 4.5 ps, cooled it to 1400 K in 9 ps and then to 100 K, and relaxed it. r²SCAN in VASP at 420 eV (PAW, Γ point, dipole correction) then relaxed it for up to 12 steps, towards 0.12 eV/Å. Atoms tagged 0 stayed where the potentials put them, and those tagged 2 moved as one body. A threshold shift is the vacuum step of a blank, which is the same stack with a layer of HfO₂, less this stack's. The learned potential is poor for open 4f shells, so it melted Y in place of Gd, and only the DFT relaxation tells the two apart. There Gd is trivalent, with its 4f electrons held in the core, so their levels are left out of the gap. Our DFT code has no PAW file of Eu, Gd or Yb with 4f in the core, so VASP calculated these cells. The undoped ones are our DFT code's.", "check_against_measurements": "This method missed its check: for six elements, differences between mean shifts were 0.32 V off, where 0.25 was allowed and predicting no change gives 0.44. That supports a large change's direction, and not its size. The other quantities are unchecked. Measured with Gd alone, in other stacks: about −0.35 V from a cap of unknown dose, though +0.11 V without the gate's silicon overlayer (Caraveo-Frescas et al., Applied Physics Letters, 2012). No measured shift was compared for Lu.", "limits": "There is no silicon channel, gate metal or fixed charge, and the layer was put at the interface by hand. The potentials have no explicit long-range electrostatics. PET-MAD's energies favour large dipoles more than r²SCAN's do, so it probably exaggerates differences between layers. The slab's free faces can set its gap. The melt's height is fixed by an assumed volume for each oxide, which the added thickness mostly repeats.", "note": "This is one small glass. Its step scatters from glass to glass by 0.6 to 1.2 V, depending on the layer, so only the mean of many is a prediction. A state's shares are of its weight inside VASP's PAW spheres, and another division would give other shares.", "zero_of_the_shifts": "The blank only adds HfO₂ to HfO₂, which should shift nothing, yet its vacuum step lies 0.26 ± 0.05 V from that of the stack with no layer, for an unknown cause. So the zero of these shifts is unsure by about that much, and those from the blank were mostly more negative than the measured ones.", "threshold_shift_of_all_cells_V": {"mean": -0.464, "standard_error": 0.085, "cells": 128, "mean_from_the_stack_with_no_layer": -0.2}, "r2SCAN": {"vacuum_step_hafnia_less_silica_eV": -1.785, "slab_gap_eV": 3.809, "highest_filled_state_shares": {"O": 0.85, "Si": 0.0, "Hf": 0.01, "Gd": 0.11, "Lu": 0.02}, "lowest_empty_state_shares": {"O": 0.14, "Si": 0.0, "Hf": 0.86, "Gd": 0.0, "Lu": 0.0}, "threshold_shift_V": -0.12, "largest_force_left_eV_per_angstrom": 0.264, "dopants": {"Gd": {"effective_coordination_number": 4.88, "oxygen_bond_angstrom": 2.264, "share_of_its_oxygens_on_Si": 0.62, "share_of_its_oxygens_on_Hf": 0.38}, "Lu": {"effective_coordination_number": 5.26, "oxygen_bond_angstrom": 2.195, "share_of_its_oxygens_on_Si": 0.3, "share_of_its_oxygens_on_Hf": 0.6}}, "Si_O_Si_bridges": 39, "oxygens_on_one_Si": 18, "O_O_bonds": 0}, "structure_from_the_learned_potentials": {"cell_angstrom": [10.5, 10.5, 30.0], "elements": "O O O O O Si O Si O O O O Si O Si O Si O Si O O O O Si O Si Si Si O Si O O O Si O Si Si O Si Si O O Si O O Si O Si O O O O O O O Si Si O O O O Si O O O O O O Si O O Si O Hf O O O O Hf Hf O O Hf O O Hf O O Hf O Hf O O O O O Hf O Hf O O O O O O O Hf O O O Hf Hf Hf O O Hf O Hf Hf O O O Hf Hf Hf O O O O O O Hf Hf Hf O O Hf O O O O O O Hf O O O Gd Gd Gd O O Gd O O O O O Lu Gd Lu O Gd O", "tags": "00010111010101100110000000010110111000000010110111001100010111111011110112222121121122112121222212112222122121122112121222111122211211121111121211111111111111111111", "positions_angstrom": [[1.98, 3.914, 8.235], [7.871, 2.614, 8.353], [5.545, 5.747, 6.857], [5.181, 8.126, 10.752], [4.013, 0.08, 6.276], [1.044, 7.592, 17.46], [5.936, 4.976, 10.741], [2.262, 5.485, 11.239], [9.98, 6.447, 5.475], [1.0, 5.251, 10.244], [4.756, 4.007, 8.624], [6.736, 0.671, 12.178], [0.583, 4.335, 8.964], [7.205, 9.65, 10.064], [3.756, 8.366, 11.53], [0.914, 9.46, 9.214], [7.845, 2.907, 6.738], [7.823, 5.931, 12.279], [2.09, 10.454, 9.801], [8.814, 4.104, 6.216], [8.344, 1.584, 5.902], [6.611, 7.559, 8.534], [1.002, 4.284, 5.821], [5.262, 9.753, 6.893], [1.362, 9.98, 6.7], [8.335, 0.04, 6.424], [10.143, 5.045, 6.315], [0.887, 3.742, 13.379], [5.351, 8.254, 6.269], [5.733, 4.316, 17.365], [1.699, 5.054, 12.711], [2.798, 0.661, 8.528], [0.436, 4.442, 14.756], [7.92, 0.051, 11.188], [7.294, 8.498, 13.152], [9.176, 7.733, 6.113], [5.084, 4.227, 7.055], [10.095, 8.07, 7.41], [2.203, 3.553, 6.647], [0.196, 9.522, 7.766], [6.27, 3.27, 6.487], [4.989, 9.603, 8.48], [5.915, 2.122, 12.325], [9.394, 0.018, 7.68], [8.662, 1.403, 10.571], [4.798, 3.947, 10.229], [2.123, 1.965, 6.342], [7.303, 6.907, 13.502], [9.164, 9.972, 12.029], [5.157, 2.486, 10.912], [6.756, 10.362, 6.764], [8.835, 9.25, 5.496], [10.162, 3.206, 12.521], [0.958, 10.145, 19.833], [10.26, 2.956, 9.137], [2.582, 0.539, 6.929], [6.294, 7.138, 6.986], [3.034, 9.466, 10.632], [7.734, 7.048, 6.306], [3.377, 7.643, 15.495], [3.73, 4.942, 15.144], [7.282, 4.611, 11.562], [8.351, 4.067, 10.482], [2.879, 6.97, 11.457], [1.572, 1.09, 10.76], [10.331, 5.324, 7.918], [6.935, 3.373, 12.589], [3.394, 4.432, 10.822], [8.758, 2.749, 9.666], [4.842, 5.649, 17.751], [3.7, 4.014, 6.238], [5.976, 8.734, 9.481], [4.81, 2.99, 17.001], [1.741, 7.339, 22.997], [5.238, 0.656, 24.525], [10.49, 0.97, 22.699], [5.237, 3.463, 24.463], [4.718, 4.725, 20.248], [8.741, 2.089, 22.992], [5.053, 1.015, 17.782], [1.016, 8.057, 13.968], [1.738, 0.657, 24.52], [3.511, 3.06, 20.394], [6.669, 3.58, 18.523], [5.242, 8.716, 24.471], [5.242, 7.34, 23.002], [5.007, 7.412, 20.687], [1.663, 2.262, 20.872], [3.491, 10.005, 24.097], [8.689, 9.955, 15.505], [10.492, 10.007, 24.095], [7.24, 5.869, 20.112], [3.49, 0.971, 22.705], [8.741, 5.904, 24.522], [5.236, 5.903, 24.525], [6.994, 8.748, 22.52], [10.092, 0.9, 15.927], [10.49, 6.223, 22.703], [5.001, 6.546, 15.759], [6.039, 8.485, 15.878], [1.739, 5.903, 24.518], [3.49, 6.224, 22.702], [1.737, 3.464, 24.458], [6.99, 6.224, 22.71], [9.117, 2.631, 16.107], [3.484, 3.493, 22.508], [10.488, 4.752, 24.087], [2.211, 4.642, 19.97], [10.49, 8.744, 22.517], [8.632, 3.025, 20.302], [0.249, 3.815, 20.402], [3.486, 4.753, 24.089], [5.239, 2.089, 22.996], [7.567, 7.788, 18.372], [5.036, 1.771, 13.623], [6.992, 10.006, 24.101], [6.642, 4.902, 16.159], [1.739, 2.088, 22.989], [8.596, 2.544, 18.128], [1.744, 8.714, 24.466], [8.739, 3.465, 24.461], [10.485, 3.494, 22.504], [3.377, 6.337, 19.782], [6.674, 8.293, 20.118], [0.265, 8.47, 20.432], [5.94, 9.796, 18.953], [6.988, 3.498, 22.51], [6.99, 0.974, 22.711], [8.742, 8.716, 24.474], [1.868, 7.364, 20.874], [10.325, 7.766, 18.577], [6.988, 4.754, 24.094], [6.646, 4.023, 20.503], [1.277, 1.127, 18.576], [8.737, 7.958, 20.768], [8.745, 0.657, 24.522], [8.836, 6.288, 19.012], [3.347, 1.607, 18.869], [5.349, 2.321, 20.872], [7.036, 1.204, 17.517], [9.665, 0.689, 17.918], [3.499, 8.747, 22.515], [1.529, 1.197, 16.56], [8.742, 7.343, 23.002], [0.224, 2.831, 18.666], [4.397, 0.406, 16.04], [8.93, 4.679, 17.863], [5.718, 9.76, 14.101], [9.062, 4.956, 15.73], [0.179, 1.168, 12.24], [0.461, 6.441, 16.476], [8.552, 6.805, 14.569], [1.866, 6.216, 14.747], [3.986, 8.997, 13.019], [2.41, 7.139, 18.244], [1.939, 2.542, 13.659], [5.844, 6.446, 13.953], [10.193, 5.644, 20.249], [9.524, 8.8, 13.891], [2.288, 9.511, 15.018], [7.415, 9.476, 17.155], [1.172, 9.054, 16.785], [3.66, 2.763, 15.053], [0.388, 0.154, 14.191]]}, "structure_after_r2SCAN": {"cell_angstrom": [10.5, 10.5, 30.0], "elements": "O O O O O Si O Si O O O O Si O Si O Si O Si O O O O Si O Si Si Si O Si O O O Si O Si Si O Si Si O O Si O O Si O Si O O O O O O O Si Si O O O O Si O O O O O O Si O O Si O Hf O O O O Hf Hf O O Hf O O Hf O O Hf O Hf O O O O O Hf O Hf O O O O O O O Hf O O O Hf Hf Hf O O Hf O Hf Hf O O O Hf Hf Hf O O O O O O Hf Hf Hf O O Hf O O O O O O Hf O O O Gd Gd Gd O O Gd O O O O O Lu Gd Lu O Gd O", "tags": "00010111010101100110000000010110111000000010110111001100010111111011110112222121121122112121222212112222122121122112121222111122211211121111121211111111111111111111", "positions_angstrom": [[1.98, 3.914, 8.235], [7.871, 2.614, 8.353], [5.545, 5.747, 6.857], [5.19, 8.041, 10.731], [4.013, 0.08, 6.276], [0.425, 7.461, 17.567], [5.861, 4.968, 10.779], [2.199, 5.443, 11.27], [9.98, 6.447, 5.475], [0.957, 5.236, 10.255], [4.756, 4.007, 8.624], [6.669, 0.657, 12.12], [0.583, 4.335, 8.964], [7.193, 9.635, 10.04], [3.746, 8.286, 11.478], [0.914, 9.46, 9.214], [7.845, 2.907, 6.738], [7.721, 5.859, 12.391], [2.119, 10.414, 9.803], [8.814, 4.104, 6.216], [8.344, 1.584, 5.902], [6.611, 7.559, 8.534], [1.002, 4.284, 5.821], [5.262, 9.753, 6.893], [1.362, 9.98, 6.7], [8.335, 0.04, 6.424], [10.143, 5.045, 6.315], [0.678, 3.742, 13.333], [5.351, 8.254, 6.269], [5.236, 4.316, 17.307], [1.58, 5.026, 12.726], [2.798, 0.661, 8.528], [0.05, 4.446, 14.633], [7.876, 0.045, 11.166], [7.123, 8.453, 13.103], [9.176, 7.733, 6.113], [5.084, 4.227, 7.055], [10.095, 8.07, 7.41], [2.203, 3.553, 6.647], [0.196, 9.522, 7.766], [6.27, 3.27, 6.487], [4.989, 9.603, 8.48], [5.841, 2.08, 12.286], [9.394, 0.018, 7.68], [8.652, 1.37, 10.546], [4.742, 3.938, 10.225], [2.123, 1.965, 6.342], [7.101, 6.883, 13.535], [9.048, 9.95, 12.093], [5.093, 2.467, 10.883], [6.756, 10.362, 6.764], [8.835, 9.25, 5.496], [10.081, 3.142, 12.361], [0.209, 10.11, 19.924], [10.26, 2.956, 9.137], [2.582, 0.539, 6.929], [6.294, 7.138, 6.986], [3.079, 9.346, 10.496], [7.734, 7.048, 6.306], [3.006, 7.701, 15.624], [3.424, 5.075, 15.025], [7.21, 4.576, 11.58], [8.28, 4.046, 10.494], [2.838, 6.912, 11.456], [1.676, 0.983, 10.881], [10.331, 5.324, 7.918], [6.851, 3.325, 12.595], [3.333, 4.389, 10.845], [8.752, 2.744, 9.674], [4.526, 5.749, 17.599], [3.7, 4.014, 6.238], [5.961, 8.716, 9.479], [4.194, 3.049, 17.041], [0.97, 7.434, 23.06], [4.468, 0.751, 24.588], [9.72, 1.064, 22.762], [4.467, 3.558, 24.526], [3.96, 4.791, 20.207], [7.971, 2.184, 23.055], [4.379, 1.095, 17.853], [0.682, 8.172, 14.016], [0.968, 0.751, 24.583], [2.768, 3.154, 20.462], [6.037, 3.607, 18.588], [4.471, 8.811, 24.534], [4.471, 7.435, 23.064], [4.266, 7.5, 20.805], [0.914, 2.305, 20.927], [2.721, 10.1, 24.159], [8.114, 10.018, 15.533], [9.722, 10.102, 24.158], [6.465, 5.92, 20.164], [2.719, 1.066, 22.768], [7.97, 5.999, 24.585], [4.465, 5.998, 24.588], [6.224, 8.843, 22.583], [9.529, 0.86, 16.09], [9.72, 6.318, 22.766], [4.654, 6.619, 15.708], [5.677, 8.536, 15.865], [0.968, 5.998, 24.581], [2.719, 6.318, 22.765], [0.966, 3.558, 24.52], [6.219, 6.319, 22.772], [8.629, 2.622, 16.238], [2.713, 3.588, 22.57], [9.717, 4.847, 24.15], [1.416, 4.726, 20.201], [9.719, 8.838, 22.58], [7.882, 3.071, 20.407], [-0.522, 3.895, 20.485], [2.716, 4.848, 24.152], [4.468, 2.184, 23.059], [6.912, 7.894, 18.443], [4.938, 1.69, 13.564], [6.221, 10.101, 24.164], [6.214, 4.657, 16.061], [0.968, 2.183, 23.052], [7.93, 2.561, 18.179], [0.973, 8.809, 24.529], [7.968, 3.56, 24.524], [9.715, 3.589, 22.567], [2.594, 6.415, 20.066], [5.933, 8.361, 20.161], [-0.546, 8.466, 20.492], [5.254, 9.871, 19.025], [6.218, 3.592, 22.573], [6.22, 1.069, 22.774], [7.971, 8.81, 24.537], [1.066, 7.429, 20.992], [9.658, 7.676, 18.628], [6.218, 4.849, 24.157], [5.913, 4.069, 20.543], [0.601, 1.177, 18.832], [7.957, 8.033, 20.836], [7.974, 0.752, 24.585], [8.058, 6.31, 19.066], [2.665, 1.703, 18.982], [4.59, 2.433, 20.963], [6.356, 1.265, 17.558], [8.9, 0.675, 18.04], [2.728, 8.842, 22.578], [0.888, 1.001, 16.895], [7.971, 7.437, 23.065], [-0.506, 2.851, 18.788], [3.796, 0.475, 16.125], [8.278, 4.726, 17.94], [5.571, 9.768, 14.03], [8.699, 4.906, 15.763], [0.153, 1.078, 12.295], [0.018, 6.253, 16.572], [8.285, 6.854, 14.68], [1.478, 6.3, 14.763], [3.917, 8.914, 12.958], [1.778, 7.096, 18.43], [1.706, 2.536, 13.735], [5.628, 6.441, 13.955], [9.369, 5.706, 20.367], [9.205, 8.863, 13.993], [1.895, 9.63, 15.334], [6.863, 9.608, 17.242], [0.518, 8.87, 16.803], [3.577, 2.915, 14.859], [-0.04, 0.218, 14.393]]}, "run_times": ["melt and quench of 2 cells with the learned potential PET-MAD, 64 runs (164 atoms): 1,991 to 5,593 s each on 4 vCPUs (AMD EPYC, Intel Xeon).", "r²SCAN relaxation in VASP, 128 runs (164 atoms): 2,190 to 6,919 s each on 16 vCPUs (AMD EPYC, Intel Xeon).", "a step, with no result as it stopped with an error, 8 runs: 3,705 to 4,633 s each on 16 vCPUs (AMD EPYC, Intel Xeon)."]}